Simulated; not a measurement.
{"formula": "CuInHfS3", "space_group": "P2_1/m", "property": "orbital make-up of the electronic states", "method": {"name": "r²SCAN, with Löwdin's projections of the states", "program": "our DFT code", "known_error": "In our tests on 61 crystals, our DFT code and VASP agreed within 0.05 eV on a centre and 1 point on a share nine times in ten, but another choice of orbitals often changes a share by 10 to 60% of itself, and typically moves a centre by 0.1 eV, or by 0.3 for an early metal's d and 0.7 for a metal's p."}, "notes": ["Our DFT code projects the states on free atoms' orbitals, made orthogonal by Löwdin's method, and our own script averages over energy, so counts and shares are approximate.", "A shell's centre is the mean energy of the middle 80% of its filled states, over all its element's atoms, and its marks are the means around their 10% and 90% points. Its count includes its share of the bonds, so a formally empty shell has one too.", "Energies are from the valence-band top, and states are counted down to −12 eV, or −17 for In 5s, In 5p, Hf 5d and S 3p. A shell may have gaps between its marks, so its centre is a mean and needn't be a level. Weight in a distant band can pull a mark far out, and the centre too.", "The shares of the highest filled and the lowest empty state are means over any states that are degenerate with them. Those within 0.3 eV can differ, since a flatter band nearby can outweigh that state.", "The rest of the states lies in shells that aren't named, such as most elements' outer s, or in no orbital, as between the atoms. Most metals' empty p shells aren't projected on, so their neighbours' counts and shares take in part of that weight.", "These states are calculated without spin–orbit coupling, which would split Hf 5d and In 5p.", "The remaining notes are on the crystal's structure and ground state.", "r²SCAN puts Cu's and Ag's filled d levels too high, so such a compound's gap is typically 0.6 to 1.1 eV too narrow, and can close."], "values": {"filled_shells": {"Cu 3d": {"electrons_per_atom": 9.7, "centre_eV": -2.48, "lower_mark_eV": -4.2, "upper_mark_eV": -1.0}, "In 5s": {"electrons_per_atom": 1.8, "centre_eV": -3.31, "lower_mark_eV": -6.1, "upper_mark_eV": -1.1}, "In 5p": {"electrons_per_atom": 0.9, "centre_eV": null, "lower_mark_eV": null, "upper_mark_eV": -1.8}, "Hf 5d": {"electrons_per_atom": 2.7, "centre_eV": null, "lower_mark_eV": null, "upper_mark_eV": -1.5}, "S 3p": {"electrons_per_atom": 4.7, "centre_eV": -3.55, "lower_mark_eV": -5.6, "upper_mark_eV": -1.2}}, "shares_within_0.3_eV_of_the_valence_band_top_percent": {"S 3p": 50, "Cu 3d": 36, "Hf 5d": 7, "In 5s": 4, "In 5p": 1, "the rest": 2}, "shares_within_0.3_eV_of_the_conduction_band_bottom_percent": {"Hf 5d": 66, "S 3p": 14, "In 5p": 8, "Cu 3d": 2, "the rest": 10}, "shares_of_the_highest_filled_state_percent": {"S 3p": 54, "Cu 3d": 39, "Hf 5d": 6, "the rest": 1}, "shares_of_the_lowest_empty_state_percent": {"Hf 5d": 64, "S 3p": 14, "In 5p": 8, "Cu 3d": 2, "the rest": 11}}, "structure": {"cell": {"a": 7.821, "b": 3.697, "c": 9.82, "beta": 112.63}, "sites": [["Cu", "2e", 0.0753, 0.25, 0.1013], ["In", "2e", 0.2786, 0.25, 0.8087], ["Hf", "2e", 0.6941, 0.25, 0.6623], ["S", "2e", 0.0834, 0.25, 0.3378], ["S", "2e", 0.5529, 0.25, 0.3741], ["S", "2e", 0.7597, 0.25, 0.9316]], "relaxed_in": "r²SCAN", "starting_structure": "a calculated one from the Open Quantum Materials Database"}, "ground_state": {"method": "r²SCAN", "program": "our DFT code", "energy_above_hull_meV_per_atom": 58, "magnetic_order": "none"}, "notes_on_the_results": {"notes": ["Part of In 5p lies far down, among the s bands, which pull its lower mark down to −13.5 eV, and can pull its centre too, which comes out at −5.49 eV, so neither is given as a value.", "Part of Hf 5d lies far down, among the s bands, which pull its lower mark down to −11.9 eV, and can pull its centre too, which comes out at −4.48 eV, so neither is given as a value."]}, "run_times": {"this_property": ["Our DFT code, r²SCAN single point with density of states (12 atoms, 128 k-points, 720-point k-mesh for the density of states): 35 s on 16 vCPUs (AMD EPYC)."]}}